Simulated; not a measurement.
{"formula": "SrZnTi2O6", "space_group": "C2/c", "property": "elastic stiffness", "method": {"name": "r²SCAN, from the stresses under small strains with the atoms relaxed, at 0 K", "program": "dft", "known_error": "In our tests of r²SCAN on semiconductors and insulators without moments, the bulk modulus was typically 6% from the measured one (167 crystals), and the shear modulus 4%, mostly too high (57)."}, "notes": ["The remaining notes are on the crystal's structure and ground state.", "In a wide-gap oxide of Ti, V, Nb, Ta, Mo or W, the gap in r²SCAN is typically 0 to 15% below the measured edge of absorption, by our tests."], "caution": "Some of these results are doubtful; see the notes after them.", "structure": {"cell": {"a": 9.247, "b": 11.028, "c": 6.262, "beta": 114.74}, "sites": [["Sr", "4e", 0, 0.1061, 0.25], ["Zn", "4e", 0, 0.7973, 0.25], ["Ti", "8f", 0.146, 0.4212, 0.1734], ["O", "8f", 0.0958, 0.2713, 0.06], ["O", "8f", 0.1181, 0.4558, 0.4535], ["O", "8f", 0.1379, 0.0808, 0.6889]], "relaxed_in": "r²SCAN", "starting_structure": "a calculated one from the Alexandria database"}, "values": {"bulk_modulus_GPa": null, "shear_modulus_GPa": null, "young_modulus_GPa": null, "poisson_ratio": null, "elastically_stable": null, "elastic_constants_GPa": null, "density_g_per_cm3": 3.95}, "ground_state": {"method": "r²SCAN", "program": "dft", "energy_above_hull_meV_per_atom": 69, "magnetic_order": "none"}, "notes_on_the_results": {"notes": ["A strain of about 1% moves atoms by up to 0.16 Å, too far for the stresses to be taken as linear in it, so there are no reliable elastic constants. The crystal is very soft along that motion, or unstable. Atoms of the site Sr move furthest, one of them roughly along [101], under the strain ε₅ = +1.5%, ε₆ = −1.5% (x along a and y in the plane of a and b).", "A linear fit to the stresses all the same gives, in GPa, C₁₁ = 150, C₁₂ = 68.6, C₁₃ = 56.7, C₂₂ = 118, C₂₃ = 69.5, C₃₃ = 173, C₄₄ = 29.2, C₅₅ = 42.9, C₆₆ = 0.7, C₁₅ = −24.5, C₂₅ = −2.9, C₃₅ = 6.0, C₄₆ = 23.3 (atoms relaxed under strains of about 1%, x along a and y in the plane of a and b). By those the crystal would be mechanically unstable, but such a fit can't show that it is. These numbers may be far off, and don't count as results."]}, "run_times": {"this_property": ["r²SCAN relaxation in a fixed cell for the elastic constants, 8 runs (20 atoms, 60 k-points): from 13 s (6 steps) to 33 s (7 steps) on 16 vCPUs, summing to 2.6 min."]}}